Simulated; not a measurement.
{"formula": "Cu3RuS4", "space_group": "I-42m", "property": "relaxed structure and formation energy", "method": {"name": "r²SCAN", "program": "dft", "known_error": "On compounds other than oxides and halides in our tests, it missed measured formation enthalpies by 0.06 eV per atom and volumes by 1.6% on average. Its competing phases and elements may have used any of our builds. Put on one zero, their energies agreed within 0.13 meV per atom in nine of ten, but about one magnetic run in fifty ended in another state."}, "notes": ["A learned potential took the relaxation's first steps, and DFT finished it. No distortion of lower symmetry was looked for, except any that an order of spins or orbitals brings, so the crystal may be unstable against one.", "The hull is built from a list of measured and predicted phases of these elements, in the same method. Most of those were relaxed by a learned potential and then loosely by DFT, which in a few left the potential's cell as it was.", "In our tests the cohesive energies of 22 transition metals missed by 0.4 eV per atom on average, and a compound carries its elements' errors in proportion.", "The states at the Fermi level are averaged over about 0.1 eV.", "A label such as Cu1 counts that element's sites, in the structure's order.", "The formation energy is relative to fcc Cu, hcp Ru and orthorhombic S₈.", "Our list of phases has no other structure of this formula, so none was compared."], "structure": {"cell": {"a": 5.225, "c": 10.31}, "sites": [["Cu", "2a", 0, 0, 0], ["Cu", "4d", 0, 0.5, 0.25], ["Ru", "2b", 0, 0, 0.5], ["S", "8i", 0.2457, 0.2457, 0.3758]], "relaxed_in": "r²SCAN", "before_relaxation": {"source": "a calculated one from the Open Quantum Materials Database", "space_group": "I-42m", "cell": {"a": 5.237, "c": 10.398}, "sites": [["Cu", "2a", 0, 0, 0], ["Cu", "4d", 0, 0.5, 0.25], ["Ru", "2b", 0, 0, 0.5], ["S", "8i", 0.2458, 0.2458, 0.3755]]}}, "values": {"formation_energy_eV_per_atom": -0.338, "energy_above_hull_meV_per_atom": 93, "cohesive_energy_eV_per_atom": 4.06, "band_gap_eV": 0.0, "states_at_fermi_level_per_eV_per_atom": 0.38, "unenhanced_sommerfeld_coefficient_mJ_per_K2_per_mol_of_atoms": 0.89, "density_g_per_cm3": 4.96, "volume_Å3_per_atom": 17.59, "magnetic_order": "none", "dimensions_of_bonding": 3, "is_polar": false, "nearest_neighbours_Å": {"Ru–S": 2.22, "Cu–S": 2.26}, "neighbours": {"Cu1": "4 S at 2.27 Å [CuS₄ tetrahedron]", "Cu2": "4 S at 2.26 Å [CuS₄ tetrahedron]", "Ru": "4 S at 2.22 Å [RuS₄ tetrahedron]", "S": "1 Ru at 2.22 Å and 3 Cu (2 at 2.26 and 1 at 2.27 Å)"}, "shortest_distances_of_other_pairs_Å": {"Cu–Cu": 3.67, "Cu–Ru": 3.67}, "lowest_mixture_of_other_formulas": [{"formula": "Cu3S2", "space_group": "P-42_1m", "share_of_atoms": 0.625, "formation_energy_eV_per_atom": -0.267, "structure_is_by_analogy": true}, {"formula": "RuS2", "space_group": "Pa-3", "share_of_atoms": 0.375, "formation_energy_eV_per_atom": -0.703, "structure_is_from": "the Materials Project"}], "energy_above_that_mixture_meV_per_atom": 93}, "notes_on_the_results": {"notes": ["Through its 4 S, each Cu shares corners with 8 Cu (Cu–S–Cu 108 to 110°) and 4 Ru. Through its 4 S, Ru shares corners with 12 Cu.", "The relaxed crystal is itself among the listed phases, one built by analogy.", "No lower state came from starting with parallel or opposed spins."]}, "run_times": {"relaxation_and_ground_state": ["The learned potential PET-MAD, first guess at the structure, which DFT may not use (8 atoms): 9 s on 4 vCPUs (Intel Xeon).", "r²SCAN single point, 8 runs: from 8 s (8 atoms, 245 k-points, light settings) to 38 s (16 atoms, 128 k-points, spin-polarised, light settings) on 4 vCPUs (Intel Xeon), summing to 2.3 min.", "r²SCAN single point, 2 runs (16 atoms, 128 k-points, spin-polarised, light settings): 18 to 22 s each on 16 vCPUs (AMD EPYC).", "r²SCAN relaxation (8 atoms, 245 k-points, 4 steps): 16 s on 4 vCPUs (Intel Xeon).", "r²SCAN single point with band energies (8 atoms, 400 k-points, bands at 153 k-points): 36 s on 4 vCPUs (Intel Xeon).", "Together these used 24 vCPU-minutes."]}}